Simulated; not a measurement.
{"formula": "PrFeSi", "space_group": "P4/nmm", "property": "phonon-limited electrical resistivity", "method": {"name": "An attempt at harmonic phonons and their coupling to each spin's electrons by linear response in PBEsol, without spin–orbit coupling", "program": "our DFT code", "known_error": "It leaves out magnons and disorder of the spins, and in our tests it gave 0.24 to 0.79 times the measured resistivities of seven magnets that are ordered at 300 K, and Fe's current a polarisation of 21%, against 77% measured in a film (arXiv:2412.20531), but no crystal in those tests has 4f moments."}, "notes": ["It's in PBEsol since we don't run r²SCAN's linear response on magnets.", "The remaining notes are on the crystal's structure and ground state.", "Pr is calculated as trivalent, with its 4f electrons held in the core, so their moment and levels are left out. Its PAW file is pslibrary's, regenerated with an added f projector that was set by agreement with VASP.", "r²SCAN puts the magnetic metals Cr, Fe and Co too low in energy beside many of their compounds, so one that has been made can seem unstable, most of all where that element is among its competing phases.", "r²SCAN can give a metal moments that are too large, or that the real one lacks, and can choose the wrong order."], "caution": "The crystal's structure or ground state is in some doubt; see the notes after the results.", "values": {"resistivity_300K_microohm_cm": null}, "structure": {"origin_choice": 2, "cell": {"a": 4.17, "c": 6.925}, "sites": [["Pr", "2c", 0.25, 0.25, 0.3226], ["Fe", "2a", 0.75, 0.25, 0], ["Si", "2c", 0.25, 0.25, 0.8214]], "relaxed_in": "r²SCAN", "starting_structure": "a calculated one from the Materials Project"}, "ground_state": {"method": "r²SCAN", "program": "our DFT code", "energy_above_hull_meV_per_atom": 70, "magnetic_order_without_4f_moments": "antiferromagnetic"}, "notes_on_the_results": {"notes": ["No value is given. PBEsol loses its moments, so the response would be of another state than the ground state's. Either state may be the real one.", "The remaining notes are on the crystal's structure and ground state.", "In its magnetic order, a distortion strains the crystal by up to 0.7%, which is averaged out in the structure that is given."]}, "run_times": {"this_property": ["Our DFT code, PBEsol single point, 2 runs (12 atoms): 14 s (360 k-points) and 16 s (36 k-points, spin-polarised) on 4 vCPUs (Intel Xeon).", "Our DFT code, PBEsol single point (12 atoms, 360 k-points, spin-polarised): 23 s on 16 vCPUs (Intel Xeon).", "Our DFT code, PBEsol relaxation, 2 runs (12 atoms): 45 s (200 k-points, 9 steps) and 57 s (160 k-points, spin-polarised, 7 steps) on 16 vCPUs (Intel Xeon).", "Together these used 35 vCPU-minutes."]}}